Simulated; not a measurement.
{"formula": "ScMg2Au3", "space_group": "P-3m1", "property": "orbital make-up of the electronic states", "method": {"name": "r²SCAN, with Löwdin's projections of the states", "program": "our DFT code", "known_error": "In our tests on 61 crystals, our DFT code and VASP agreed within 0.05 eV on a centre and 1 point on a share nine times in ten, but another choice of orbitals often changes a share by 10 to 60% of itself, and typically moves a centre by 0.1 eV, or by 0.3 for an early metal's d and 0.7 for a metal's p."}, "notes": ["Our DFT code projects the states on free atoms' orbitals, made orthogonal by Löwdin's method, and our own script averages over energy, so counts and shares are approximate.", "A shell's centre is the mean energy of the middle 80% of its filled states, over all its element's atoms, and its marks are the means around their 10% and 90% points. Its count includes its share of the bonds, so a formally empty shell has one too.", "Energies are from the Fermi level, and states are counted down to −12 eV, or −17 for Sc 3d. A shell may have gaps between its marks, so its centre is a mean and needn't be a level. Weight in a distant band can pull a mark far out, and the centre too.", "Densities of states are of both spins, and are converged to about 5%, except beside narrow peaks and in dips. Those at the Fermi level are averaged over about 0.1 eV, so beside a steep edge they take in its tail.", "The d shell of Sc is wide enough to take in part of the neighbours' states, so its weight in the filled states and at the Fermi level can be too high.", "These states are calculated without spin–orbit coupling, which would split Au 5d."], "caution": "Some of these results are doubtful; see the notes after them.", "values": {"filled_shells": {"Sc 3d": {"electrons_per_atom": 2.0, "centre_eV": -2.52, "lower_mark_eV": -6.0, "upper_mark_eV": -0.2}, "Au 5d": {"electrons_per_atom": 9.7, "centre_eV": -5.09, "lower_mark_eV": -6.0, "upper_mark_eV": -3.9}}, "states_at_the_fermi_level_per_eV_per_atom": 0.42, "mean_states_per_eV_per_atom_in_ranges_from_the_fermi_level": {"−1.5 to 0 eV": 0.36, "−0.3 to 0 eV": 0.44, "0 to 0.3 eV": 0.41, "0 to 1.5 eV": 0.39}, "shares_at_the_fermi_level_percent": {"Sc 3d": 38, "Au 5d": 8, "the rest": 54}, "states_at_the_fermi_level_per_eV_per_atom_of_its_element": {"Sc 3d": 0.96, "Au 5d": 0.064}}, "structure": {"cell": {"a": 4.687, "c": 11.436}, "sites": [["Sc", "2d", "1/3", "2/3", 0.1652], ["Mg", "1a", 0, 0, 0], ["Mg", "1b", 0, 0, 0.5], ["Mg", "2d", "1/3", "2/3", 0.6622], ["Au", "2c", 0, 0, 0.2504], ["Au", "2d", "1/3", "2/3", 0.4146], ["Au", "2d", "1/3", "2/3", 0.9129]], "relaxed_in": "r²SCAN", "starting_structure": "a calculated one from the Alexandria database"}, "ground_state": {"method": "r²SCAN", "program": "our DFT code", "energy_above_hull_meV_per_atom": 8, "magnetic_order": "none"}, "notes_on_the_results": {"notes": ["Within 1.5 eV of the Fermi level the density of states, per eV and atom and averaged over about 0.1 eV, is highest (0.49) at +0.35 eV. Within 1.5 eV of the Fermi level it is lowest (0.24) at the lower end of that range.", "The rest of the states lies in shells that aren't named, such as most elements' outer s, or in no orbital, as between the atoms. At the Fermi level it is so large that the named shells are a poor description. Most metals' empty p shells aren't projected on, so their neighbours' counts and shares take in part of that weight."]}, "run_times": {"this_property": ["Our DFT code, r²SCAN single point with density of states (12 atoms, 243 k-points, 1,536-point k-mesh for the density of states): 25 s on 16 vCPUs (AMD EPYC)."]}}